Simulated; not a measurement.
{"material": "amorphous Si₃N₄", "defect": "Re in place of Si", "method": "These results are calculated by density functional theory, in the hybrid HSE06 unless a key names another functional. The film is modelled by 6 periodic cells, with no surface, which were chosen from 32 for a low energy, a wide gap and few dangling bonds. First learned NEP potentials quenched them from the melt at about 20 K/ps and a chosen density, with springs against gas molecules, and the learned PET-MAD-S 1.6 annealed those. r²SCAN then aged each by keeping whichever of over 100 local disturbances lowered it, and r²SCAN+rVV10 relaxed it to zero stress. Plain r²SCAN then relaxed its atoms once more. Each site is a random Si atom of a cell. The film only relaxes about the defect, and isn't melted or annealed with it, so an impurity that was there during growth may be bonded otherwise. Our plane-wave PAW DFT code relaxed each charge at fixed volume and spin, first in r²SCAN (500 eV) from distorted starts and from the neighbouring charges' structures, and then in HSE06 (450 eV) from the best of those, and at some sites also from the bond that two holes make in the cell with nothing added, at Γ. Spin–orbit coupling and zero-point motion are left out. Charged cells have Kumagai and Oba's correction, and vertical levels that of Gake et al., both in our own code, with the film's dielectric constants from perturbation theory in r²SCAN, at Γ in one to three of its cells. A carrier that is trapped away from the defect gets a point charge of its own, even in a neutral cell. Where such a neutral has one pair and no spin, the defect's point charge is shifted by the dipole of the ions' moves. With a distant carrier the correction is rough, and can be off by more than the error stated below.", "known_error": "In our tests, mostly on vacancies, H and main-group guests in oxides and nitrides, a site's thermodynamic level in HSE06 moved by 0.05 eV in VASP at the same structures (root mean square), by 0.2 in a cell four times as large, and by 0.2 with 60% more starts, which moved a mean of six sites by 0.1. Most hardly moved, and a few by 1 eV or more. Those starts moved HSE06's vertical levels by 0.4 eV, and formation energies in both HSE06 and r²SCAN by 0.2, apart from two sites in Si₃N₄. Where we compared them, HSE06's gaps of such cells lay from about 1.5 eV under measured ones (SiO₂ and AlN) to about 1 over (Nb₂O₅), so whether a level near an edge is in a real film's gap isn't settled.", "check_against_measurements": "We found no measured level of an identified defect in an amorphous nitride. In HSE06, eleven vertical levels in amorphous oxides were 0.9 eV from measured absorption, photoemission and detrapping energies (root mean square), which misses our bar of 0.6, though an absorption also has the attraction that these leave out. The error in a change was 1.2 eV, against 2.1 for predicting none. HSE06's thermodynamic levels in two silicate glasses failed against redox potentials in melts: under 80% of pairs were in order, and changes were worse than predicting none. A melt compensates each charge and these cells don't, and the errors follow the defect's charge, by about 1 eV for each unit.", "definitions": "A level is the Fermi level at which two relaxed charges are equal in energy, whatever barrier lies between them. A vertical level keeps the atoms of its first charge, and has no attraction between electron and hole. Each method's edges are its own highest filled and lowest empty levels of the same cell with nothing added. They can be tail states, and they and the film's own traps can lie on the miscoordinated atoms that a fast quench leaves. U is the level at which a charge gains an electron less that at which it loses one. It is given only at sites where every carrier is on or beside the defect, and the spin on the Re changes in both steps with no bond between anions made or broken, so its mean needn't be the difference of the mean levels. A carrier counts as spread if under about half of it lies in a sphere of 15 atoms' volume. So small a cell can't hold a shallow, hydrogen-like state. A state with no unpaired electron is spin-restricted. Some vertical levels' final states were also tried with two unpaired electrons, of parallel or opposed spins, and the lowest that is on or beside the defect counts. Each method has its own state of each charge, which is the lowest that it found before any correction, except that one with a spread carrier has to be 0.7 eV lower to count, and one with a carrier trapped elsewhere 0.5 eV. Charges that weren't tried can be lower, as the film itself can trap further carriers. A bond is any contact within 0.45 Å of the covalent radii's sum that no third atom bridges at over 80°. But two cations, or two anions, that have two N or O neighbours in common count as bonded only if they share a filled orbital near the gap. Formation energies have the Fermi level at the method's own valence edge, and exchange atoms with hcp Re and Si. They leave out what the glass itself gained, where undoing the defect shows a gain. If the Re held all the change, its formal valence would be the charge plus 4. An atom's spin or share is that in its Voronoi cell. Where a state lists contacts between the film's cations, two that have an N or O neighbour in common appear only if they share a filled orbital near the gap. A real bond can be missing from that list.", "charges_tried": ["+3", "+2", "+1", "0", "−1"], "site": "3 of 6", "place_angstrom": [8.75, 5.05, 1.27], "bonds_of_the_Si_that_was_there_in_r2scan": "N at 1.70, N at 1.73, N at 1.79, N at 1.79 Å", "the_host_cells_atoms_by_number_of_bonds_in_r2scan": {"N": {"2": 2, "3": 58, "4": 4}, "Si": {"4": 46, "5": 2}}, "structure_before_relaxing_made_from_the_r2scan_host": {"lattice_angstrom": [[10.363, -0.041, -0.136], [-0.044, 10.863, -0.003], [-0.137, -0.004, 10.615]], "positions_angstrom": {"N1": [3.04, 2.51, 8.43], "N2": [-0.09, 9.05, 1.24], "N3": [1.96, 9.87, 6.26], "N4": [-0.07, 11.38, 4.75], "N5": [0.28, 3.41, 8.57], "N6": [6.81, 1.57, 6.49], "N7": [0.49, 6.35, 8.91], "N8": [5.92, 7.85, 3.99], "N9": [4.31, 0.57, 6.84], "N10": [3.05, 3.86, 4.14], "N11": [4.93, 1.54, 4.39], "N12": [10.06, 4.34, 0.41], "N13": [9.51, 6.53, 1.94], "N14": [2.11, 1.58, 4.83], "N15": [7.26, 5.48, 0.38], "N16": [8.99, 7.84, 4.51], "N17": [4.69, 0.67, 9.92], "N18": [4.78, 9.0, 10.05], "N19": [0.64, 0.8, 7.42], "N20": [9.69, 5.72, 6.24], "N21": [2.15, 7.24, 5.91], "N22": [6.83, 2.34, 9.8], "N23": [4.6, 6.34, 0.4], "N24": [0.63, 3.12, 2.92], "N25": [9.13, 1.8, 0.97], "N26": [2.05, 4.66, 6.71], "N27": [8.69, 7.51, 9.84], "N28": [7.23, 5.23, 6.66], "N29": [8.1, 3.93, 2.38], "N30": [4.66, 8.51, 6.81], "N31": [4.69, 3.41, 6.43], "N32": [3.4, 6.92, 8.5], "N33": [0.88, 5.75, 4.14], "N34": [4.54, 5.79, 5.53], "N35": [4.69, 3.61, 0.44], "N36": [1.81, 2.39, 0.62], "N37": [10.05, 8.76, 7.19], "N38": [7.55, 8.2, 1.79], "N39": [2.55, 10.18, 0.77], "N40": [6.65, 3.65, 4.76], "N41": [8.69, -0.62, 2.88], "N42": [6.31, 1.79, 1.8], "N43": [3.6, 1.41, 2.37], "N44": [8.1, 1.71, 3.92], "N45": [7.56, 7.81, 6.54], "N46": [8.73, 0.95, 8.56], "N47": [0.87, 8.62, 3.64], "N48": [9.04, 2.95, 6.47], "N49": [3.75, 7.38, 2.89], "N50": [0.96, 0.48, 2.42], "N51": [7.62, 5.99, 4.08], "N52": [3.59, 9.48, 4.52], "N53": [2.67, 10.45, 8.66], "N54": [5.63, 10.14, 2.57], "N55": [8.56, 5.0, 8.76], "N56": [6.17, 7.05, 8.76], "N57": [2.23, 7.42, 0.35], "N58": [7.39, 10.55, 0.2], "N59": [5.56, 5.2, 2.7], "N60": [2.22, 4.71, 9.71], "N61": [8.18, 10.38, 5.86], "N62": [0.71, 9.08, 9.41], "N63": [2.53, 4.99, 1.76], "N64": [6.62, 9.94, 8.14], "Si65": [9.86, 1.98, 7.73], "Si66": [3.51, 10.14, 10.1], "Si67": [7.54, 6.21, 9.46], "Si68": [3.42, 2.16, 3.93], "Si69": [7.61, 0.29, 7.33], "Si70": [-0.07, 7.1, 3.56], "Si71": [3.61, 1.02, 8.36], "Si72": [1.25, 0.56, 5.87], "Si73": [4.93, 6.43, 3.76], "Si74": [6.28, 8.32, 7.52], "Si75": [5.98, 10.22, 9.72], "Si76": [1.0, 5.84, 5.91], "Si77": [5.22, 0.94, 2.8], "Si78": [3.81, 9.92, 6.21], "Si79": [7.52, 7.58, 3.44], "Si80": [2.05, 8.69, 4.9], "Si81": [8.7, 0.21, 4.36], "Si82": [7.75, 2.52, 5.39], "Si83": [1.98, 3.71, 8.28], "Si84": [2.07, 6.41, 9.5], "Si85": [8.74, 4.54, 7.14], "Si86": [10.15, 4.77, 9.37], "Si87": [2.92, 3.82, 0.46], "Si88": [9.01, 7.86, 0.9], "Si89": [2.27, 0.89, 1.43], "Si90": [0.0, 9.91, 2.71], "Si91": [6.99, 4.6, 3.44], "Si92": [5.61, 5.08, 0.93], "Si93": [0.8, 1.6, 3.7], "Si94": [5.21, 1.77, 6.05], "Si95": [1.71, 4.5, 3.22], "Si96": [7.26, 9.9, 1.81], "Si97": [1.07, 9.98, 7.97], "Si98": [3.63, 7.11, 6.8], "Si99": [0.2, 2.86, 1.2], "Si100": [5.88, 4.57, 6.0], "Si101": [3.42, 4.32, 5.73], "Si102": [7.94, 2.22, 2.23], "Si103": [5.66, 2.2, 0.15], "Si104": [3.22, 6.58, 1.46], "Si105": [8.83, 8.81, 6.04], "Si106": [4.71, 7.31, 9.63], "Si107": [1.38, 8.93, 0.37], "Si108": [10.0, 7.84, 8.69], "Si109": [8.15, 6.4, 5.68], "Si110": [8.03, 1.26, 10.16], "Si111": [4.7, 8.87, 3.36], "Re112": [8.75, 5.05, 1.27]}}, "gap_in_hse06_ev": 4.19, "gap_in_r2scan_ev": 3.3, "levels": [{"charges": "+3/+2", "above_valence_edge_in_hse06_ev": -0.82, "below_conduction_edge_in_hse06_ev": 5.01, "above_valence_edge_in_r2scan_ev": -1.11, "notes_on_hse06": ["Here it lies below the valence edge, so charge +3 is at best metastable."]}, {"charges": "+2/+1", "above_valence_edge_in_hse06_ev": 0.32, "below_conduction_edge_in_hse06_ev": 3.87, "above_valence_edge_in_r2scan_ev": -0.1}, {"charges": "+1/0", "above_valence_edge_in_hse06_ev": 1.69, "below_conduction_edge_in_hse06_ev": 2.5, "above_valence_edge_in_r2scan_ev": 1.2}, {"charges": "0/−1", "above_valence_edge_in_hse06_ev": 2.87, "below_conduction_edge_in_hse06_ev": 1.32, "above_valence_edge_in_r2scan_ev": 2.29}], "vertical_levels": [{"from_charge": "+3", "to_charge": "+2", "above_valence_edge_in_hse06_ev": -0.15, "below_conduction_edge_in_hse06_ev": 4.34, "notes_on_hse06": ["Here it lies within the valence band."]}, {"from_charge": "+2", "to_charge": "+1", "above_valence_edge_in_hse06_ev": 1.02, "below_conduction_edge_in_hse06_ev": 3.16}, {"from_charge": "+1", "to_charge": "+2", "above_valence_edge_in_hse06_ev": -0.32, "below_conduction_edge_in_hse06_ev": 4.5, "notes_on_hse06": ["Here it lies within the valence band."]}, {"from_charge": "+1", "to_charge": "0", "above_valence_edge_in_hse06_ev": 2.27, "below_conduction_edge_in_hse06_ev": 1.91}, {"from_charge": "0", "to_charge": "+1", "above_valence_edge_in_hse06_ev": 1.1, "below_conduction_edge_in_hse06_ev": 3.09}, {"from_charge": "0", "to_charge": "−1", "above_valence_edge_in_hse06_ev": 3.51, "below_conduction_edge_in_hse06_ev": 0.67}, {"from_charge": "−1", "to_charge": "0", "above_valence_edge_in_hse06_ev": 2.05, "below_conduction_edge_in_hse06_ev": 2.13}], "u_by_charge_in_hse06_ev": {"+2": 1.14, "+1": 1.37, "0": 1.18}, "states_in_hse06": [{"charge": "+3", "unpaired_electrons": 0, "formation_energy_in_r2scan_ev": 4.47, "correction_included_in_hse06_ev": 2.48, "bonds_of_the_added_Re": "N at 1.85, N at 1.86, N at 1.88, N at 1.91, N at 2.18, N at 2.34 Å", "other_minima": [{"uncorrected_energy_over_this_in_hse06_ev": -0.09, "unpaired_electrons": 2, "carriers": "some trapped elsewhere in the film"}, {"uncorrected_energy_over_this_in_hse06_ev": 0.85, "unpaired_electrons": 2, "carriers": "some trapped elsewhere in the film"}], "unpaired_electrons_tried_in_either_method": [0, 2], "starts": {"HSE06": 3, "r²SCAN": 14}, "largest_force_ev_per_angstrom": 0.027, "relaxed_positions_of_atoms_that_moved_over_0.15_angstrom": {"N5": [0.26, 3.47, 8.42], "N12": [10.04, 4.05, 0.26], "N13": [9.74, 6.61, 1.98], "N15": [6.98, 5.3, 0.13], "N22": [7.0, 2.49, 10.14], "N29": [7.82, 3.78, 2.08], "N42": [6.26, 1.63, 1.78], "N55": [8.57, 4.91, 8.98], "N60": [2.01, 4.73, 9.72], "Si86": [10.4, 4.8, 9.36], "Si88": [9.13, 7.78, 0.96], "Si92": [5.4, 5.06, 0.95], "Si99": [0.29, 2.72, 1.31], "Si102": [7.84, 2.05, 2.32], "Si103": [5.53, 2.12, 0.26], "Si110": [8.13, 1.03, 10.2], "Re112": [8.16, 3.88, 0.21]}}, {"charge": "+2", "unpaired_electrons": 1, "carriers": "on or beside the defect", "lowest_of_the_charges_tried_at_fermi_levels": "below 0.32 eV", "formation_energy_in_r2scan_ev": 3.37, "correction_included_in_hse06_ev": 1.28, "bonds_of_the_added_Re": "N at 1.88, N at 1.89, N at 1.93, N at 1.93, N at 2.18, N at 2.35 Å", "atoms_with_most_spin": [{"atom": "Re112", "spin": 0.66}], "other_minima": [{"uncorrected_energy_over_this_in_hse06_ev": 0.74, "unpaired_electrons": 3, "carriers": "some trapped elsewhere in the film"}], "unpaired_electrons_tried_in_either_method": [1, 3], "starts": {"HSE06": 2, "r²SCAN": 14}, "largest_force_ev_per_angstrom": 0.017, "relaxed_positions_of_atoms_that_moved_over_0.15_angstrom": {"N8": [6.07, 7.78, 3.88], "N13": [9.35, 6.82, 2.23], "N15": [6.96, 5.32, 0.09], "N22": [6.96, 2.5, 10.13], "N29": [7.86, 3.77, 2.09], "N38": [7.46, 8.19, 1.62], "N55": [8.59, 4.88, 8.94], "N60": [2.04, 4.73, 9.73], "Si79": [7.77, 7.41, 3.22], "Si86": [10.39, 4.78, 9.38], "Si92": [5.43, 5.07, 0.93], "Si102": [7.86, 2.07, 2.3], "Si103": [5.54, 2.14, 0.26], "Si110": [8.12, 1.1, 10.18], "Re112": [8.18, 3.89, 0.19]}}, {"charge": "+1", "unpaired_electrons": 2, "carriers": "on or beside the defect", "lowest_of_the_charges_tried_at_fermi_levels": "above 0.32 eV and below 1.69 eV", "formation_energy_in_r2scan_ev": 3.27, "correction_included_in_hse06_ev": 0.42, "bonds_of_the_added_Re": "N at 1.91, N at 1.93, N at 1.98, N at 2.00, N at 2.22, N at 2.30 Å", "atoms_with_most_spin": [{"atom": "Re112", "spin": 1.33}, {"atom": "N22", "spin": 0.14, "from_the_added_atom_angstrom": 2.0, "bonds": "Si at 1.72, Si at 1.76, Re at 2.00 Å"}, {"atom": "N29", "spin": 0.12, "from_the_added_atom_angstrom": 2.0, "bonds": "Si at 1.68, Si at 1.68, Re at 1.98 Å"}, {"atom": "N15", "spin": 0.11, "from_the_added_atom_angstrom": 1.9, "bonds": "Si at 1.74, Si at 1.75, Re at 1.91 Å"}], "unpaired_electrons_tried_in_either_method": [0, 2], "starts": {"HSE06": 1, "r²SCAN": 11}, "largest_force_ev_per_angstrom": 0.021, "relaxed_positions_of_atoms_that_moved_over_0.15_angstrom": {"N8": [6.06, 7.8, 3.88], "N13": [9.34, 6.83, 2.24], "N15": [6.98, 5.36, 0.13], "N22": [6.92, 2.48, 10.03], "N29": [7.87, 3.79, 2.16], "N38": [7.45, 8.2, 1.62], "N42": [6.25, 1.65, 1.79], "N55": [8.6, 4.88, 8.91], "Si79": [7.76, 7.41, 3.22], "Si86": [10.38, 4.78, 9.36], "Si92": [5.46, 5.07, 0.93], "Si102": [7.83, 2.11, 2.3], "Re112": [8.22, 3.91, 0.22]}}, {"charge": "0", "unpaired_electrons": 1, "carriers": "on or beside the defect", "lowest_of_the_charges_tried_at_fermi_levels": "above 1.69 eV and below 2.87 eV", "formation_energy_in_r2scan_ev": 4.47, "bonds_of_the_added_Re": "N at 1.94, N at 1.97, N at 2.00, N at 2.06, N at 2.26, N at 2.32 Å", "atoms_with_most_spin": [{"atom": "Re112", "spin": 0.68}], "other_minima": [{"uncorrected_energy_over_this_in_hse06_ev": 0.19, "unpaired_electrons": 3}], "unpaired_electrons_tried_in_either_method": [1, 3], "starts": {"HSE06": 2, "r²SCAN": 14}, "largest_force_ev_per_angstrom": 0.01, "relaxed_positions_of_atoms_that_moved_over_0.15_angstrom": {"N8": [6.06, 7.81, 3.88], "N13": [9.33, 6.84, 2.25], "N15": [6.95, 5.35, 0.08], "N22": [6.88, 2.48, 10.0], "N29": [7.92, 3.79, 2.2], "N38": [7.45, 8.21, 1.61], "N55": [8.61, 4.87, 8.88], "Si79": [7.76, 7.42, 3.22], "Si86": [10.34, 4.76, 9.37], "Re112": [8.23, 3.9, 0.24]}}, {"charge": "−1", "unpaired_electrons": 2, "carriers": "on or beside the defect", "lowest_of_the_charges_tried_at_fermi_levels": "above 2.87 eV", "formation_energy_in_r2scan_ev": 6.76, "correction_included_in_hse06_ev": 0.0, "bonds_of_the_added_Re": "N at 2.01, N at 2.05, N at 2.09, N at 2.09, N at 2.25, N at 2.30 Å", "atoms_with_most_spin": [{"atom": "Re112", "spin": 1.38}, {"atom": "N22", "spin": 0.12, "from_the_added_atom_angstrom": 2.1, "bonds": "Si at 1.66, Si at 1.72, Re at 2.09 Å"}, {"atom": "N12", "spin": 0.1, "from_the_added_atom_angstrom": 2.1, "bonds": "Si at 1.69, Si at 1.70, Re at 2.09 Å"}], "other_minima": [{"uncorrected_energy_over_this_in_hse06_ev": 0.02, "unpaired_electrons": 0}, {"uncorrected_energy_over_this_in_hse06_ev": 0.5, "unpaired_electrons": 0}], "unpaired_electrons_tried_in_either_method": [0, 2, 4], "starts": {"HSE06": 3, "r²SCAN": 23}, "largest_force_ev_per_angstrom": 0.028, "relaxed_positions_of_atoms_that_moved_over_0.15_angstrom": {"N8": [6.08, 7.82, 3.88], "N12": [10.22, 4.38, 0.43], "N13": [9.32, 6.86, 2.26], "N15": [6.91, 5.34, 0.03], "N16": [9.06, 7.77, 4.64], "N22": [6.79, 2.42, 9.93], "N29": [8.01, 3.79, 2.22], "N38": [7.45, 8.21, 1.61], "N55": [8.6, 4.86, 8.87], "Si79": [7.76, 7.43, 3.21], "Si86": [10.31, 4.75, 9.41], "Re112": [8.21, 3.82, 0.18]}}]}